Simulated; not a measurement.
{"formula": "ScMn3C2", "space_group": "Amm2", "property": "relaxed structure and formation energy", "method": {"name": "r²SCAN", "program": "dft", "known_error": "On magnetic metals in our tests, it missed measured formation enthalpies by 0.08 eV per atom and volumes by 2% on average. Its competing phases and elements may have used any of our builds. Put on one zero, their energies agreed within 0.13 meV per atom in nine of ten, but about one magnetic run in fifty ended in another state."}, "notes": ["A learned potential took the relaxation's first steps, and DFT finished it. No distortion of lower symmetry was looked for, except any that an order of spins or orbitals brings, so the crystal may be unstable against one.", "The hull is built from a list of measured and predicted phases of these elements, in the same method. Most of those were relaxed by a learned potential and then loosely by DFT, which in a few left the potential's cell as it was.", "In our tests the cohesive energies of 22 transition metals missed by 0.4 eV per atom on average, and a compound carries its elements' errors in proportion.", "The states at the Fermi level are averaged over about 0.1 eV.", "A label such as Mn1 counts that element's sites, in the structure's order.", "The formation energy is relative to hcp Sc (ferromagnetic in r²SCAN, unlike the real metal; the moments lower that metal by about 40 meV per Sc atom), antiferromagnetic δ-Mn (lower in r²SCAN than its usual form) and graphite.", "Our list of phases has no other structure of this formula, so none was compared.", "r²SCAN can give a metal moments that are too large, or that the real one lacks, and can choose the wrong order."], "values": {"formation_energy_eV_per_atom": -0.196, "energy_above_hull_meV_per_atom": 92, "cohesive_energy_eV_per_atom": 5.02, "band_gap_eV": 0.0, "states_at_fermi_level_per_eV_per_atom": 0.53, "unenhanced_sommerfeld_coefficient_mJ_per_K2_per_mol_of_atoms": 1.25, "density_g_per_cm3": 5.52, "volume_Å3_per_atom": 11.71, "magnetic_order": "ferromagnetic", "kind_of_order_is_decided_in_this_method": true, "net_moment_μB_per_formula_unit": 6.81, "dimensions_of_bonding": 3, "is_polar": true, "nearest_neighbours_Å": {"Mn–C": 1.95, "Sc–C": 2.28}, "neighbours": {"Sc": "3 C (2 at 2.28 and 1 at 2.33 Å), 11 Mn at 2.87 to 3.27 Å and 2 Sc at 2.99 Å", "Mn1": "3 C (2 at 1.96 and 1 at 2.02 Å), 10 Mn (4 at 2.84, 4 at 2.98 and 2 at 2.99 Å) and 3 Sc (1 at 2.98 and 2 at 3.27 Å)", "Mn2": "3 C (1 at 1.95 and 2 at 1.97 Å), 7 Mn (1 at 2.52 and 6 at 2.84 to 2.99 Å) and 4 Sc (2 at 2.87 and 2 at 2.91 Å)", "C1": "5 Mn (4 at 1.97 and 1 at 2.02 Å) and 1 Sc at 2.33 Å [CMn₅Sc octahedron, angles 79 to 99°]", "C2": "4 Mn (2 at 1.95 and 2 at 1.96 Å) and 2 Sc at 2.28 Å [CMn₄Sc₂ octahedron, angles 82 to 99°]"}, "lowest_mixture_of_other_formulas": [{"formula": "Mn4C", "space_group": "Pm-3m", "share_of_atoms": 0.556, "formation_energy_eV_per_atom": -0.076, "structure_is_from": "our own calculations"}, {"formula": "Sc3MnC4", "space_group": "Immm", "share_of_atoms": 0.444, "formation_energy_eV_per_atom": -0.554, "structure_is_by_analogy": true}], "energy_above_that_mixture_meV_per_atom": 92}, "structure": {"cell": {"a": 2.992, "b": 6.404, "c": 7.335}, "sites": [["Sc", "2a", 0, 0, 0], ["Mn", "2a", 0, 0, 0.4066], ["Mn", "4e", 0.5, 0.1964, 0.7127], ["C", "2a", 0, 0, 0.6821], ["C", "2b", 0.5, 0, 0.2337]], "relaxed_in": "r²SCAN", "before_relaxation": {"source": "a calculated one from the Alexandria database", "space_group": "Amm2", "cell": {"a": 2.978, "b": 6.354, "c": 7.236}, "sites": [["Sc", "2a", 0, 0, 0], ["Mn", "2a", 0, 0, 0.4104], ["Mn", "4e", 0.5, 0.1985, 0.7093], ["C", "2a", 0, 0, 0.6826], ["C", "2b", 0.5, 0, 0.2375]]}}, "notes_on_the_results": {"notes": ["Through its 3 C, Sc shares an edge with 1 Mn, and corners with 2 Sc (Sc–C–Sc 82°) and 11 Mn. Through its 3 C, Mn1 shares an edge with 1 Sc, and corners with 3 Sc and 10 Mn (Mn–C–Mn 93 to 99°). Through its 3 C, Mn2 shares an edge with 1 Mn, and corners with 4 Sc and 9 Mn (Mn–C–Mn 93 to 171°)."]}, "run_times": {"relaxation_and_ground_state": ["The learned potential PET-OMat, first guess at the structure, which DFT may not use (6 atoms): 8 s on 4 vCPUs (Intel Xeon).", "r²SCAN single point, 13 runs: from 14 s (6 atoms, 128 k-points, spin-polarised) to 56 s (6 atoms, 1,200 k-points, spin-polarised) on 4 vCPUs (Intel Xeon), summing to 6.8 min.", "r²SCAN single point, 9 runs (spin-polarised): from 6 s (12 atoms, 6×6×6 k-mesh, light settings) to 33 s (24 atoms, 360 k-points) on 16 vCPUs, summing to 2.4 min.", "r²SCAN relaxation, 5 runs (spin-polarised): from 12 s (6 atoms, 576 k-points, 6 steps) to 48 s (12 atoms, 288 k-points, 6 steps) on 16 vCPUs, summing to 2.1 min.", "r²SCAN single point with band energies (6 atoms, 1,440 k-points, bands at 458 k-points, spin-polarised): 20 s on 16 vCPUs (AMD EPYC).", "Together these used 1.7 vCPU-hours."]}}